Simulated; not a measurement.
{"formula": "HfAuIn", "space_group": "F-43m", "property": "large polarons", "method": {"name": "r²SCAN, by Fröhlich's model and Feynman's solution of it, from the band masses, the Born charges and the vibrations at Γ", "program": "dft", "known_error": "In our tests on six simple semiconductors and halides, the electrons' coupling lay within 20% of the value that follows from measurements in five (listed by Devreese, arXiv:cond-mat/0004497) and was half of it in CuCl (whose measured phonon we took from memory), and holes, edges of d or f bands and compounds of Pb, Bi or Po weren't tested."}, "notes": ["Spin–orbit coupling is left out. Where an edge is made of the levels of Hf or Au or In, other than s levels, it can change that carrier's mass severalfold, and the other values change with the mass.", "Masses are in electron masses, at the polar phonons' energy from each band edge, and α is the Fröhlich coupling. The model leaves out short-range forces, which can trap a carrier whatever its α.", "The remaining notes are on the crystal's structure and ground state.", "In an intermetallic compound, boride, carbide or silicide of a transition metal, the gap in r²SCAN can be too wide as well as too narrow."], "caution": "Some of these results are doubtful; see the notes after them.", "structure": {"cell": {"a": 6.43}, "sites": [["Hf", "4a", 0, 0, 0], ["Au", "4c", 0.25, 0.25, 0.25], ["In", "4b", 0.5, 0.5, 0.5]], "relaxed_in": "r²SCAN", "starting_structure": "a calculated one from the Alexandria database"}, "values": {"electron_frohlich_coupling": 0.126, "electron_polaron_binding_meV": 2.5, "electron_polaron_mass_m_e": 0.38, "hole_frohlich_coupling": 0.228, "hole_polaron_binding_meV": 4.6, "hole_polaron_mass_m_e": 0.89, "mean_longitudinal_polar_phonon_meV": 20}, "ground_state": {"method": "r²SCAN", "program": "dft", "energy_above_hull_meV_per_atom": 0, "magnetic_order": "none"}, "notes_on_the_results": {"notes": ["ε∞ is 18.83 and ε₀ is 21.9, and 1/ε∞ − 1/ε₀, as a mean over directions, is 0.00741. The longitudinal polar modes that screen most lie between 18 and 21 meV.", "Electrons, at X: the conductivity mass is 0.37, and α uses ⟨√m⟩² = 0.42. Summed over the polar modes, α is 0.13, and with a mean phonon of 20 meV the length √(ħ/2mω) is 21.2 Å. The polaron is bound by 2.5 meV, and its mass is 0.38. With the band's anisotropy, the coupling adds to the polaron's mass, to first order, as α = 0.15 would in a round band. By direction and band, the masses run from about 0.26 to 1.7 or more, so one mass stands for them only roughly.", "Holes, at Γ: the conductivity mass is 0.86, and α uses ⟨√m⟩² = 1.4, over 3 bands. Summed over the polar modes, α is 0.23, and with a mean phonon of 20 meV the length √(ħ/2mω) is 11.7 Å. The polaron is bound by 4.6 meV, and its mass is 0.89. By direction and band, the masses run from about 0.19 to 12 or more, so one mass stands for them only roughly.", "Each band within 0.12 eV of an edge is calculated out to 0.4 Å⁻¹ from it, and interpolated smoothly between the calculated directions. The conductivity mass is from the carriers' mean squared speed in those bands, by Boltzmann's weights. Their kT is set to two fifths of the phonons' energy, so that a parabolic band's current would be carried at that energy.", "For the coupling and the range of masses, a band is taken as a parabola in each direction, which understates α and the polaron's mass where it flattens further out. Where it doesn't reach the phonons' energy, the parabola is fitted where it comes nearest to that, and is rough. In the coupling, a split-off band counts by its Boltzmann factor at 300 K, or is left out if it's over 0.04 eV away and flat in some direction. A polaron's mass is the conductivity mass times the factor that Feynman's whole solution gives for the ellipsoid that best fits its band.", "With so narrow a calculated gap, ε∞ and a light band's mass can be far off, and the polarons' values with them."]}, "run_times": {"this_property": ["r²SCAN DFPT Γ-point phonons, permittivity and Born charges with their ground state (3 atoms, 7×7×7 k-mesh, further k-points of its own for the field's response): 25 s on 4 vCPUs (AMD EPYC).", "r²SCAN single point with band energies, 2 runs (3 atoms, 7×7×7 k-mesh): 6 s (bands at 49 k-points) and 7 s (bands at 56 k-points) on 4 vCPUs (AMD EPYC).", "r²SCAN single point with band energies (3 atoms, 7×7×7 k-mesh, bands at 169 k-points): 13 s on 4 vCPUs (Intel Xeon).", "Together these used 3.4 vCPU-minutes."]}}